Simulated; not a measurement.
{"formula": "C12H10O12Pb3", "space_group": "C2/c", "property": "refractive index and optical absorption", "method": {"name": "r²SCAN with spin–orbit coupling, by independent particles, with the shift that would give HSE06's gap without the coupling, and without excitons, local fields or phonons", "program": "dft", "known_error": "In our tests it missed 15 measured gaps of compounds of Tl, Pb or Bi by 0.4 eV on average, mostly too low, and eight refractive indices were 4% too high."}, "notes": ["Each transition is smeared by 0.1 eV, which limits how well an onset is placed.", "Local fields would lower the index and the absorption most for light polarised perpendicular to its layers. In our tests on four layered semiconductors, that index less the one within the layers was 0.2 to 0.6 too high, so a large birefringence may be half the real one, and a small one many times too small or of the wrong sign.", "The remaining notes are on the crystal's structure and ground state.", "The gap in r²SCAN+rVV10 is typically 20 to 30% too narrow, by our tests.", "With spin–orbit coupling a gap in r²SCAN+rVV10 is usually too narrow, so it needn't be nearer the real one than the gap without."], "caution": "The crystal's structure or ground state is in some doubt; see the notes after the results.", "structure": {"cell": {"a": 19.388, "b": 8.115, "c": 9.705, "beta": 92.88}, "sites": [["Pb", "4e", 0, 0.0355, 0.25], ["Pb", "8f", 0.1849, 0.0345, 0.5448], ["H", "8f", 0.0211, 0.3895, 0.8349], ["H", "8f", 0.0561, 0.5002, 0.9743], ["H", "8f", 0.0923, 0.4389, 0.1987], ["H", "8f", 0.1728, 0.3898, 0.9359], ["H", "8f", 0.1827, 0.4653, 0.1988], ["C", "8f", 0.0465, 0.2416, 0.0059], ["C", "8f", 0.0623, 0.3868, 0.9163], ["C", "8f", 0.1323, 0.3882, 0.8533], ["C", "8f", 0.1388, 0.4551, 0.2651], ["C", "8f", 0.1476, 0.2432, 0.7619], ["C", "8f", 0.1514, 0.3, 0.3488], ["O", "8f", 0.0059, 0.2663, 0.1007], ["O", "8f", 0.0721, 0.1014, 0.9806], ["O", "8f", 0.1016, 0.1895, 0.6754], ["O", "8f", 0.1317, 0.1615, 0.3029], ["O", "8f", 0.1847, 0.3139, 0.4644], ["O", "8f", 0.2085, 0.1878, 0.7672]], "relaxed_in": "r²SCAN+rVV10", "starting_structure": "a measured one from the Crystallography Open Database"}, "values": {"refractive_index_at_long_wavelengths": 1.84, "electronic_permittivity": 3.4, "refractive_index_at_589_nm": 1.88, "refractive_index_at_589_nm_by_polarisation": {"at 17° from a": 1.85, "at 20° from c": 1.89, "along b": 1.91}, "birefringence_at_long_wavelengths": 0.053, "birefringence_at_589_nm": 0.056, "abbe_number": 32, "onset_of_direct_absorption_at_1_per_μm_eV": 5.01, "onset_above_band_gap_eV": 0.02, "onset_of_direct_absorption_at_10_per_μm_eV": 5.24, "direct_absorption_at_589_nm_per_μm": 0, "efficiency_of_an_ideal_solar_cell_0.5_μm_thick_by_direct_absorption_percent": 0.0}, "ground_state": {"method": "r²SCAN+rVV10", "program": "dft", "energy_above_hull_meV_per_atom": 115, "magnetic_order": "none"}, "notes_on_the_results": {"notes": ["Every transition is moved up by 0.92 eV, which without the coupling would make the least direct gap 5.32 eV, as in HSE06. The coupling narrows r²SCAN's least direct gap by 0.32 eV, to 4.09 eV, which the shift makes 5.01 eV. It narrows r²SCAN's band gap by 0.32 eV, and the same change turns the 5.31 eV in HSE06 into 4.99 eV.", "The polarisations' onsets lie close together: their spread, from where one reaches 1 per μm to where all do, is 0.03 eV.", "Up to 12 eV, the mean ε₂, smoothed by 0.1 eV, has peaks of 2.8 at 5.5 eV and 3.7 at 8.2 eV.", "Without the coupling, by the same functional and shift, absorption would reach 1 per μm at 5.39 eV, which is 0.08 eV above its band gap of 5.31 eV; the spread between polarisations would be 0.08 eV; the index at 589 nm would be 1.86; the Abbe number would be 35.7; a film's efficiency would be 0.0%.", "The remaining notes are on the crystal's structure and ground state.", "The ground state's band edges weren't searched for again with spin–orbit coupling, so its gap with that may be too wide."]}, "run_times": {"this_property": ["r²SCAN single point, 2 runs (74 atoms): 9 s (15 k-points) and 17 s (50 k-points) on 16 vCPUs (AMD EPYC).", "r²SCAN single point with band energies, 2 runs (74 atoms, 15 k-points): 17 s (bands at 24 k-points) and 31 s (bands at 58 k-points) on 16 vCPUs (AMD EPYC).", "HSE06 single point with band energies (74 atoms, 6 k-points, bands at 6 k-points): 50 s on 16 vCPUs (AMD EPYC).", "r²SCAN+SOC single point with band energies (74 atoms, 15 k-points, with a search for the band edges over many further k-points): 45 s on 16 vCPUs (AMD EPYC).", "r²SCAN+SOC single point with independent-particle optics (74 atoms, 30 k-points, 240-point k-mesh for the optics, 708 bands): 18 min on 16 vCPUs (AMD EPYC).", "r²SCAN single point with independent-particle optics, 2 runs (74 atoms, 30 k-points, 354 bands): 63 s (k·p interpolation between the k-points) and 2.1 min (240-point k-mesh for the optics) on 16 vCPUs (AMD EPYC).", "Together these used 6.5 vCPU-hours."]}}